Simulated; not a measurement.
{"property": "segregation of a dopant, solute or vacancy to a planar fault", "host": "Al", "host_structure": "fcc", "fault": "intrinsic stacking fault on (1 1 1)", "guest": "Ru on a site of Al", "series": ["Guests on sites of Al at the intrinsic stacking fault on (1 1 1) in fcc Al"], "definition": "A segregation energy is that of the cell with the guest at a site, less that with it at the reference, 12.7 Å from the fault's middle. A negative one means that the fault binds the guest.", "method": "r²SCAN in VASP 6.6.1, with plane waves and PAW, in a fixed periodic cell of 132 sites, in which the faults lie 25 Å apart and the guest 9.8 Å from its images. The learned potential PET-MAD, which knows no charge, relaxed 15 starts, with the guest or its neighbours pushed off each site. r²SCAN relaxed every atom, from each ideal site, with no shake to break a start's symmetry. It took the PAW files Al and Ru_pv, and our own optimiser moved the atoms. Any Bader charges are critic2's, on VASP's grid, and any moments are within the PAW spheres. The plane waves had a cutoff of 350 eV, with Gaussian smearing of 0.2 eV, and energies are taken to zero width. It was relaxed on 4×4×1 k-points, and its energy is on 10×10×3. Each final structure was run with and without spin, on the coarser mesh, and the lower state kept. PBEsol and RPBE repeated the main sites as single points on r²SCAN's structures, at 350 and 350 eV. The structures were scaled by 1.007 for PBEsol and 1.018 for RPBE, which brings the pure host to that functional's own volume. There is no spin–orbit coupling, and no vibration or temperature. Neighbours are listed out to 3.44 Å, or to 1.22 times the nearest one's distance if that is more. The clean fault's and the perfect crystal's values are from smaller cells, with their own meshes and cutoffs.", "known_errors": "No segregation energy has been checked directly. The changes that they imply in an intrinsic fault's energy missed their check against four measured alloys of Cu and Ag, with 5 to 10% of solute: all fell, as measured, but the median error was 75% (8 mJ/m²), and the three of Cu fell too far. Wider or longer cells, or denser k-meshes, moved the energies of ten substitutional solutes in nonmagnetic elemental metals by 0.005 eV (5%) on average, and at most by 0.02. Larger cells weren't tried in compounds. A search with three times the starts and no symmetry changed one of 13 cases drawn at random, none of them an interstitial, by over 0.01 eV. That was Ni in TiN, by 0.06, which can leave its site in several directions. A metal's expansion is an estimate, corrected by the finer mesh's stress and a guessed stiffness, and can differ by 0.05 Å from its relaxed structure's. Any checks and tests that are quoted were made in another program, our DFT code, on like cells. On six nonmagnetic solutes in metals, the two programs' segregation energies differed on average by 0.005 eV (6%) in r²SCAN, and 0.006 (9%) in PBEsol and RPBE.", "doubts": ["Some of these results are doubtful; see the notes after them."], "segregation_energy_on_the_site_nearest_the_fault's_middle_eV": {"r2SCAN": 0.079, "PBEsol": 0.108, "RPBE": 0.107}, "agreement": "The methods agree on the sign. They span 0.029, or 30% of their mean size.", "lowest_site_near_the_fault": {"height_ang": -5.78, "segregation_energy_eV": {"r2SCAN": -0.077, "PBEsol": -0.085, "RPBE": -0.087}}, "sites": [{"height_ang": -1.17, "segregation_energy_eV": {"r2SCAN": 0.079, "PBEsol": 0.108, "RPBE": 0.107}, "r2SCAN": {"without_the_guest": {"stacking": "hexagonal", "neighbours_ang": "6 Al at 2.821, 3 Al at 2.832, 3 Al at 2.846"}, "neighbours_ang": "3 Al at 2.725, 6 Al at 2.758, 3 Al at 2.780", "move_off_the_site_ang": 0.02, "bader_charge_e": -3.2, "segregation_on_the_coarser_mesh_eV": 0.092}}, {"height_ang": -3.48, "segregation_energy_eV": {"r2SCAN": 0.126, "PBEsol": 0.142, "RPBE": 0.137}, "r2SCAN": {"without_the_guest": {"stacking": "cubic", "neighbours_ang": "3 Al at 2.816, 6 Al at 2.821, 3 Al at 2.832"}, "neighbours_ang": "3 Al at 2.727, 6 Al at 2.753, 3 Al at 2.778", "move_off_the_site_ang": 0.01, "bader_charge_e": -3.2, "segregation_on_the_coarser_mesh_eV": 0.148}}, {"height_ang": -5.78, "segregation_energy_eV": {"r2SCAN": -0.077, "PBEsol": -0.085, "RPBE": -0.087}, "r2SCAN": {"without_the_guest": {"stacking": "cubic", "neighbours_ang": "3 Al at 2.816, 9 Al at 2.821"}, "neighbours_ang": "3 Al at 2.722, 6 Al at 2.752, 3 Al at 2.764", "move_off_the_site_ang": 0.03, "bader_charge_e": -3.4, "segregation_on_the_coarser_mesh_eV": -0.061}}, {"height_ang": -10.39, "segregation_energy_eV": {"r2SCAN": -0.045}, "r2SCAN": {"without_the_guest": {"stacking": "cubic", "neighbours_ang": "12 Al at 2.822"}, "neighbours_ang": "6 Al at 2.745, 6 Al at 2.754", "move_off_the_site_ang": 0.01, "bader_charge_e": -3.3, "segregation_on_the_coarser_mesh_eV": -0.044}}, {"height_ang": -12.69, "role": "the reference", "stands_at_eV": 0.0, "r2SCAN": {"without_the_guest": {"stacking": "cubic", "neighbours_ang": "12 Al at 2.822"}, "neighbours_ang": "6 Al at 2.745, 6 Al at 2.754", "move_off_the_site_ang": 0.0, "bader_charge_e": -3.3}}], "change_in_the_fault's_energy_for_each_percent_of_those_sites_mJ_per_m2": {"about": "It's an estimate for dilute guests spread at random, with no segregation. One part sums the energies on the 6 atomic planes of Al nearest the fault, and is uncertain by about 6.3, from the reference alone. The other is from the clean fault's energies in our DFT code under biaxial strains of ±2%, as each per cent changes the lattice by −0.154%, taken as alike along all axes.", "r2SCAN": 6.0, "its_parts": {"from_the_sites": 6.0, "from_the_lattice": 0.0}}, "relaxation_volume_at_the_reference_from_the_cell's_pressure_r2SCAN_ang3": -7.3, "clean_fault_r2SCAN": {"energy_mJ_per_m2": 161, "expansion_along_the_normal_ang": 0.05, "volume_for_each_site_ang3": 15.9}, "perfect_crystal_r2SCAN": {"space_group": "Fm-3m (225)", "unstrained_cell_to_which_the_indices_refer": {"a_ang": 3.989, "b_ang": 3.989, "c_ang": 3.989, "alpha": 90.0, "beta": 90.0, "gamma": 90.0}, "bulk_modulus_at_fixed_shape_and_sites_GPa": 93}, "structures_r2SCAN": {"about": "The atoms are those nearest the guest, in Å from it, with z along the fault's normal.", "cell_ang": [[8.462, -4.885, 0.0], [0.0, 9.771, 0.0], [0.0, 0.0, 25.387]], "at_a_height_of_-1.17_ang": ["Ru 0.000 0.000 0.000", "Al 1.380 0.796 -2.210", "Al 0.000 -1.593 -2.210", "Al -1.380 0.796 -2.210", "Al 1.356 2.402 0.022", "Al 2.758 -0.027 0.022", "Al -1.402 -2.375 0.022", "Al 1.402 -2.375 0.022", "Al -2.758 -0.027 0.022", "Al -1.356 2.402 0.022", "Al 1.383 0.798 2.276", "Al 0.000 -1.596 2.276", "Al -1.383 0.798 2.276", "Al -2.868 -1.656 -2.289", "Al 2.868 -1.656 -2.289", "Al 0.000 3.311 -2.289", "Al -2.865 -1.654 2.349", "Al 2.865 -1.654 2.349", "Al 0.000 3.308 2.349", "Al 0.000 0.000 4.616", "Al -1.411 -0.815 -4.540", "Al 0.000 1.629 -4.540", "Al 1.411 -0.815 -4.540", "Al 2.787 3.238 -2.265", "Al 4.198 0.794 -2.265", "Al -1.411 -4.032 -2.265", "Al 1.411 -4.032 -2.265", "Al -4.198 0.794 -2.265", "Al -2.787 3.238 -2.265", "Al 2.792 3.242 2.312"], "at_the_reference": ["Ru 0.000 0.000 0.000", "Al 1.378 0.795 -2.236", "Al -1.378 -0.795 2.236", "Al 1.378 -0.795 2.236", "Al 0.000 -1.591 -2.236", "Al 0.000 1.591 2.236", "Al -1.378 0.795 -2.236", "Al 1.377 2.385 0.000", "Al 2.754 0.000 0.000", "Al -1.377 -2.385 0.000", "Al 1.377 -2.385 0.000", "Al -2.754 0.000 0.000", "Al -1.377 2.385 0.000", "Al 2.862 1.652 2.299", "Al -2.862 -1.652 -2.299", "Al 0.000 -3.304 2.299", "Al 2.862 -1.652 -2.299", "Al -2.862 1.652 2.299", "Al 0.000 3.304 -2.299", "Al 1.413 0.816 4.555", "Al -1.413 -0.816 -4.555", "Al 0.000 -1.631 4.555", "Al 1.413 -0.816 -4.555", "Al -1.413 0.816 4.555", "Al 0.000 1.631 -4.555", "Al -4.198 -0.796 2.284", "Al 2.788 3.238 -2.284", "Al -2.788 -3.238 2.284", "Al 4.198 0.796 -2.284", "Al -1.410 -4.034 -2.284"]}, "notes_on_the_results": {"doubts": ["The two farthest sites differ by 0.045 eV, or 36% of the largest energy near the fault, so the reference is that uncertain."]}, "run_times": ["r²SCAN relaxation of the perfect crystal, in VASP (1 atoms): 258 s on 16 vCPUs (AMD EPYC).", "r²SCAN relaxation of a fault, with single points of it and of the perfect crystal, in VASP (11 atoms): 968 s on 32 vCPUs (AMD EPYC).", "a search of a guest's sites and forms on the learned potential PET-MAD (132 atoms): 59 s on 16 vCPUs (Intel Xeon).", "r²SCAN runs of the wide cell without a guest, in VASP, 2 runs (132 atoms): 2,502 to 4,060 s each on 32 vCPUs (AMD EPYC).", "r²SCAN relaxation and single point of a guest at one site, in VASP, 5 runs (132 atoms): 3,127 to 9,452 s each on 32 vCPUs (AMD EPYC).", "PBEsol search for the perfect crystal's volume, in VASP (1 atoms): 50 s on 16 vCPUs (AMD EPYC).", "PBEsol single points on r²SCAN's structures, in VASP, 4 runs (132 atoms): 1,241 to 2,260 s each on 32 vCPUs (AMD EPYC).", "RPBE search for the perfect crystal's volume, in VASP (1 atoms): 55 s on 16 vCPUs (AMD EPYC).", "RPBE single points on r²SCAN's structures, in VASP, 4 runs (132 atoms): 1,521 to 2,211 s each on 32 vCPUs (AMD EPYC)."]}